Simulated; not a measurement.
{"series": "Ions by the loss of NH2 from TiCl₃₋ₙ(NH2)ₙ, in the gas", "what_changes": "the number of Cl ligands that NH2 replaces, n", "about": "These values are gathered from the members' own records, and the series may have further members that aren't given here. A pair of members is compared in the methods that have both. The methods disagree on it if two put it in opposite orders, each by more than any stated margin, and it's otherwise too close to tell if one is within that margin. Signs are counted likewise. A percentage is null where the mean size is within the margin. Agreement between methods doesn't show that they're right.", "quantities": [{"quantity": "the threshold at 0 K of dissociative attachment, with the electron on what is lost, in eV", "methods_and_checks": ["A threshold is the least energy that an electron has to bring for the parts at rest, with no barrier or resonance calculated, and a negative one means that the step gives out energy. Single points in PySCF, in a triple-zeta basis with diffuse functions (quadruple zeta for CCSD(T)), on ωB97X-D3(BJ) structures, with a shared spin–orbit shift and, unless the value is vertical, zero-point energy. A member may never have been made. Each ion has the lowest form that any start reached. Other isomers weren't searched for, and may lie lower. Thresholds of attachment aren't checked against measurements."], "members": [{"member": "e⁻ + TiCl2(NH2) → TiCl2 + NH2⁻", "ωB97M-V": 3.12, "PBE0-D3(BJ)": 3.26, "r²SCAN-D4": 3.39, "B2GP-PLYP-D3(BJ)": 3.2, "CCSD(T)": 3.28}, {"member": "e⁻ + TiCl(NH2)2 → TiCl(NH2) + NH2⁻", "ωB97M-V": 3.3, "PBE0-D3(BJ)": 3.4, "r²SCAN-D4": 3.47, "B2GP-PLYP-D3(BJ)": 3.38, "CCSD(T)": 3.46}, {"member": "e⁻ + Ti(NH2)3 → Ti(NH2)2 + NH2⁻", "ωB97M-V": 3.4, "PBE0-D3(BJ)": 3.45, "r²SCAN-D4": 3.48, "B2GP-PLYP-D3(BJ)": 3.44, "CCSD(T)": 3.53}], "agreement": {"margin": 0.05, "all methods": {"on_each_member's_sign": {"agree": 3, "disagree": 0}, "on_each_pair's_order": {"agree": 2, "disagree": 0, "too_close_to_tell": 1}}, "PBE0-D3(BJ) against ωB97M-V": {"on_each_member's_sign": {"agree": 3, "disagree": 0}, "on_each_pair's_order": {"agree": 2, "disagree": 0, "too_close_to_tell": 1}, "mean_difference": 0.0967, "mean_absolute_difference_as_percent_of_the_mean_size": 3.0, "mean_absolute_difference_in_changes_between_members_as_percent_of_their_mean_size": 32.1}, "r²SCAN-D4 against ωB97M-V": {"on_each_member's_sign": {"agree": 3, "disagree": 0}, "on_each_pair's_order": {"agree": 2, "disagree": 0, "too_close_to_tell": 1}, "mean_difference": 0.173, "mean_absolute_difference_as_percent_of_the_mean_size": 5.3, "mean_absolute_difference_in_changes_between_members_as_percent_of_their_mean_size": 67.9}, "B2GP-PLYP-D3(BJ) against ωB97M-V": {"on_each_member's_sign": {"agree": 3, "disagree": 0}, "on_each_pair's_order": {"agree": 3, "disagree": 0}, "mean_difference": 0.0667, "mean_absolute_difference_as_percent_of_the_mean_size": 2.0, "mean_absolute_difference_in_changes_between_members_as_percent_of_their_mean_size": 14.3}, "CCSD(T) against ωB97M-V": {"on_each_member's_sign": {"agree": 3, "disagree": 0}, "on_each_pair's_order": {"agree": 3, "disagree": 0}, "mean_difference": 0.15, "mean_absolute_difference_as_percent_of_the_mean_size": 4.6, "mean_absolute_difference_in_changes_between_members_as_percent_of_their_mean_size": 10.7}}}, {"quantity": "the threshold at 0 K of dissociative ionisation, in eV", "methods_and_checks": ["A threshold is the least energy that an electron has to bring for the parts at rest, with no barrier or resonance calculated, and a negative one means that the step gives out energy. Single points in PySCF, in a triple-zeta basis with diffuse functions (quadruple zeta for CCSD(T)), on ωB97X-D3(BJ) structures, with a shared spin–orbit shift and, unless the value is vertical, zero-point energy. A member may never have been made. Each ion has the lowest form that any start reached. Other isomers weren't searched for, and may lie lower. The check that follows covers only the members that are marked as within it. On 16 measured thresholds of dissociative ionisation (of halomethanes, three hydrides and three carbonyls), ωB97M-V is off by a mean of 0.25 eV (2.1%), which passes the limit of 3% that was set beforehand, as do its trends."], "members": [{"member": "e⁻ + TiCl(NH2)2 → TiCl(NH2)⁺ + NH2 + 2 e⁻", "ωB97M-V": 11.15, "PBE0-D3(BJ)": 11.09, "r²SCAN-D4": 11.11, "B2GP-PLYP-D3(BJ)": 11.18, "CCSD(T)": 11.36}, {"member": "e⁻ + Ti(NH2)3 → Ti(NH2)2⁺ + NH2 + 2 e⁻", "ωB97M-V": 10.39, "PBE0-D3(BJ)": 10.33, "r²SCAN-D4": 10.37, "B2GP-PLYP-D3(BJ)": 10.43, "CCSD(T)": 10.64}], "agreement": {"margin": 0.05, "all methods": {"on_each_member's_sign": {"agree": 2, "disagree": 0}, "on_each_pair's_order": {"agree": 1, "disagree": 0}}, "PBE0-D3(BJ) against ωB97M-V": {"on_each_member's_sign": {"agree": 2, "disagree": 0}, "on_each_pair's_order": {"agree": 1, "disagree": 0}, "mean_difference": -0.06, "mean_absolute_difference_as_percent_of_the_mean_size": 0.6, "mean_absolute_difference_in_changes_between_members_as_percent_of_their_mean_size": 0.0}, "r²SCAN-D4 against ωB97M-V": {"on_each_member's_sign": {"agree": 2, "disagree": 0}, "on_each_pair's_order": {"agree": 1, "disagree": 0}, "mean_difference": -0.03, "mean_absolute_difference_as_percent_of_the_mean_size": 0.3, "mean_absolute_difference_in_changes_between_members_as_percent_of_their_mean_size": 2.6}, "B2GP-PLYP-D3(BJ) against ωB97M-V": {"on_each_member's_sign": {"agree": 2, "disagree": 0}, "on_each_pair's_order": {"agree": 1, "disagree": 0}, "mean_difference": 0.035, "mean_absolute_difference_as_percent_of_the_mean_size": 0.3, "mean_absolute_difference_in_changes_between_members_as_percent_of_their_mean_size": 1.3}, "CCSD(T) against ωB97M-V": {"on_each_member's_sign": {"agree": 2, "disagree": 0}, "on_each_pair's_order": {"agree": 1, "disagree": 0}, "mean_difference": 0.23, "mean_absolute_difference_as_percent_of_the_mean_size": 2.1, "mean_absolute_difference_in_changes_between_members_as_percent_of_their_mean_size": 5.3}}}, {"quantity": "the threshold at 0 K of dissociative attachment, with the electron on what remains, in eV", "methods_and_checks": ["A threshold is the least energy that an electron has to bring for the parts at rest, with no barrier or resonance calculated, and a negative one means that the step gives out energy. Single points in PySCF, in a triple-zeta basis with diffuse functions (quadruple zeta for CCSD(T)), on ωB97X-D3(BJ) structures, with a shared spin–orbit shift and, unless the value is vertical, zero-point energy. A member may never have been made. Each ion has the lowest form that any start reached. Other isomers weren't searched for, and may lie lower. Thresholds of attachment aren't checked against measurements."], "members": [{"member": "e⁻ + TiCl(NH2)2 → TiCl(NH2)⁻ + NH2", "note": "In the reference determinant of CCSD(T), TiCl(NH2)⁻ is a mixture of spins (⟨S²⟩ is 1.03, against 0.75 for a pure doublet), which makes CCSD(T) and B2GP-PLYP-D3(BJ) less sure.", "ωB97M-V": 3.09, "PBE0-D3(BJ)": 3.26, "r²SCAN-D4": 3.34, "B2GP-PLYP-D3(BJ)": 3.35, "CCSD(T)": 3.26}, {"member": "e⁻ + Ti(NH2)3 → Ti(NH2)2⁻ + NH2", "note": "In the reference determinant of CCSD(T), Ti(NH2)2⁻ is a mixture of spins (⟨S²⟩ is 1.18, against 0.75 for a pure doublet), which makes CCSD(T) and B2GP-PLYP-D3(BJ) less sure.", "ωB97M-V": 3.65, "PBE0-D3(BJ)": 3.66, "r²SCAN-D4": 3.74, "B2GP-PLYP-D3(BJ)": 3.79, "CCSD(T)": 3.72}], "agreement": {"margin": 0.05, "all methods": {"on_each_member's_sign": {"agree": 2, "disagree": 0}, "on_each_pair's_order": {"agree": 1, "disagree": 0}}, "PBE0-D3(BJ) against ωB97M-V": {"on_each_member's_sign": {"agree": 2, "disagree": 0}, "on_each_pair's_order": {"agree": 1, "disagree": 0}, "mean_difference": 0.09, "mean_absolute_difference_as_percent_of_the_mean_size": 2.7, "mean_absolute_difference_in_changes_between_members_as_percent_of_their_mean_size": 28.6}, "r²SCAN-D4 against ωB97M-V": {"on_each_member's_sign": {"agree": 2, "disagree": 0}, "on_each_pair's_order": {"agree": 1, "disagree": 0}, "mean_difference": 0.17, "mean_absolute_difference_as_percent_of_the_mean_size": 5.0, "mean_absolute_difference_in_changes_between_members_as_percent_of_their_mean_size": 28.6}, "B2GP-PLYP-D3(BJ) against ωB97M-V": {"on_each_member's_sign": {"agree": 2, "disagree": 0}, "on_each_pair's_order": {"agree": 1, "disagree": 0}, "mean_difference": 0.2, "mean_absolute_difference_as_percent_of_the_mean_size": 5.9, "mean_absolute_difference_in_changes_between_members_as_percent_of_their_mean_size": 21.4}, "CCSD(T) against ωB97M-V": {"on_each_member's_sign": {"agree": 2, "disagree": 0}, "on_each_pair's_order": {"agree": 1, "disagree": 0}, "mean_difference": 0.12, "mean_absolute_difference_as_percent_of_the_mean_size": 3.6, "mean_absolute_difference_in_changes_between_members_as_percent_of_their_mean_size": 17.9}}}]}